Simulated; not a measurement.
{"formula": "VWMn2", "space_group": "P4/mmm", "property": "Bader charges", "method": {"name": "r²SCAN, with Bader's analysis of the density", "program": "our DFT code", "known_error": "In our tests on over 100 crystals, our DFT code's and VASP's mean charges of an element differed by 0.01 e in the median, and by about 0.3 e at most, in perchlorates, where our DFT code's match a calculation with all the electrons."}, "notes": ["A Bader charge is not an oxidation state: in a salt it's usually smaller, and in an alloy it also counts how the atoms share the space.", "Our own script averages the atoms' charges, and gives any maximum of the density on a bond between two like atoms of a non-metal or metalloid to those atoms.", "Electrons between the atoms, as in an electride, count as an atom's unless the density has a maximum there.", "The values leave out spin–orbit coupling.", "The remaining notes are on the crystal's structure and ground state.", "r²SCAN can give a metal moments that are too large, or that the real one lacks, and can choose the wrong order."], "values": {"mean_charges_e": {"V": 0.66, "W": -0.14, "Mn": -0.26}, "mean_basin_volumes_Å3": {"V": 11.1, "W": 16.9, "Mn": 12.8}}, "structure": {"cell": {"a": 2.957, "c": 6.141}, "sites": [["V", "1a", 0, 0, 0], ["W", "1b", 0, 0, 0.5], ["Mn", "2h", 0.5, 0.5, 0.2402]], "relaxed_in": "r²SCAN", "starting_structure": "a calculated one from the Alexandria database"}, "ground_state": {"method": "r²SCAN", "program": "our DFT code", "energy_above_hull_meV_per_atom": 157, "magnetic_order": "ferrimagnetic"}, "run_times": {"this_property": ["Our DFT code, r²SCAN single point with Bader charges (4 atoms, 3,872 k-points, spin-polarised): 1.9 min on 4 vCPUs (Intel Xeon)."]}}